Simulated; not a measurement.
{"formula": "Sr6Sb2N", "space_group": "P2_1/c", "property": "orbital make-up of the electronic states", "method": {"name": "r²SCAN+rVV10, with Löwdin's projections of the states", "program": "our DFT code", "known_error": "In our tests on 61 crystals, our DFT code and VASP agreed within 0.05 eV on a centre and 1 point on a share nine times in ten, but another choice of orbitals often changes a share by 10 to 60% of itself, and typically moves a centre by 0.1 eV, or by 0.3 for an early metal's d and 0.7 for a metal's p."}, "notes": ["Our DFT code projects the states on free atoms' orbitals, made orthogonal by Löwdin's method, and our own script averages over energy, so counts and shares are approximate.", "A shell's centre is the mean energy of the middle 80% of its filled states, over all its element's atoms, and its marks are the means around their 10% and 90% points. Its count includes its share of the bonds, so a formally empty shell has one too.", "What a shell has below the lowest energy that is counted, as in the 2s bands of N, O and F, is left out, so its count can be short.", "Energies are from the Fermi level, and states are counted down to −12 eV, or −17 for Sb 5s. A shell may have gaps between its marks, so its centre is a mean and needn't be a level. Weight in a distant band can pull a mark far out, and the centre too.", "Densities of states are of both spins, and are converged to about 5%, except beside narrow peaks and in dips. Those at the Fermi level are averaged over about 0.1 eV, so beside a steep edge they take in its tail.", "The rest of the states lies in shells that aren't named, such as most elements' outer s, or in no orbital, as between the atoms. Most metals' empty p shells aren't projected on, so their neighbours' counts and shares take in part of that weight.", "The empty d shell of Sr is projected on for the shares, and not for the counts.", "The d shell of Sr is wide enough to take in part of the neighbours' states, so its weight at the Fermi level can be too high.", "These states are calculated without spin–orbit coupling, which would split Sb 5p."], "caution": "The crystal's structure or ground state is in some doubt; see the notes after the results.", "values": {"filled_shells": {"Sb 5s": {"electrons_per_atom": 1.8, "centre_eV": -9.91, "lower_mark_eV": -10.0, "upper_mark_eV": -9.1}, "Sb 5p": {"electrons_per_atom": 4.9, "centre_eV": -3.12, "lower_mark_eV": -4.0, "upper_mark_eV": -2.6}, "N 2p": {"electrons_per_atom": 4.9, "centre_eV": -3.23, "lower_mark_eV": -3.8, "upper_mark_eV": -2.8}}, "states_at_the_fermi_level_per_eV_per_atom": 0.46, "mean_states_per_eV_per_atom_in_ranges_from_the_fermi_level": {"−1.5 to 0 eV": 0.22, "−0.3 to 0 eV": 0.26, "0 to 0.3 eV": 0.84, "0 to 1.5 eV": 1.08}, "shares_at_the_fermi_level_percent": {"Sr 4d": 76, "Sb 5p": 3, "N 2p": 2, "Sb 5s": 1, "the rest": 17}, "states_at_the_fermi_level_per_eV_per_atom_of_its_element": {"Sr 4d": 0.53, "Sb 5s": 0.03, "Sb 5p": 0.069, "N 2p": 0.099}}, "structure": {"cell": {"a": 7.407, "b": 7.408, "c": 12.926, "beta": 124.9}, "sites": [["Sr", "4e", 0.2147, 0.0011, 0.2409], ["Sr", "4e", 0.2222, 0.7268, 0.0129], ["Sr", "4e", 0.2867, 0.2095, 0.0139], ["Sb", "4e", 0.2526, 0.0131, 0.7497], ["N", "2a", 0, 0, 0]], "relaxed_in": "r²SCAN+rVV10", "starting_structure": "a calculated one from the Alexandria database"}, "ground_state": {"method": "r²SCAN+rVV10", "program": "our DFT code", "energy_above_hull_meV_per_atom": 105, "magnetic_order": "none"}, "notes_on_the_results": {"notes": ["Within 1.5 eV of the Fermi level the density of states, per eV and atom and averaged over about 0.1 eV, is highest (1.25) at the upper end of that range. Within 1.5 eV of the Fermi level it is lowest (0.008) at the lower end of that range.", "The remaining notes are on the crystal's structure and ground state.", "Started from a learned potential's guess instead, DFT relaxes the crystal into another form, with space group P2_1/c and 34.97 Å³ per atom, which is 12 meV per atom lower, and which the energy above the hull doesn't count."]}, "run_times": {"this_property": ["Our DFT code, r²SCAN+rVV10 single point with density of states, 2 runs (18 atoms, 100 k-points, 567-point k-mesh for the density of states): 56 s to 1.9 min each on 16 vCPUs.", "Of these, the runs added for the analysis of the shells (methods run: r²SCAN+rVV10) used 30 vCPU-minutes.", "Of these, the runs added for the analysis of the Fermi level (methods run: r²SCAN+rVV10) used 15 vCPU-minutes.", "A calculation may also rest on runs that weren't added for it."]}}